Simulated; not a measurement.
{"material": "a (110) superlattice of perovskite SrTiO₃ and BaZrO₃, with 3 and 1 planes of cations in turn, stress-free", "wanted": "its permittivity, soft modes and gap, as a capacitor's dielectric", "series": ["a (110) superlattice of perovskite SrTiO₃ and another oxide, with 3 and 1 planes of cations in turn, stress-free: that oxide changes", "a (hkl) superlattice of perovskite SrTiO₃ and BaZrO₃, with 3 and 1 planes of cations in turn, stress-free: the layers' plane changes", "a (110) superlattice of perovskite SrTiO₃ and BaZrO₃, stress-free: the number of planes of each changes"], "method": "Plane-wave PAW DFT in VASP 6.6.1 (a patched build, r10 and r13), at 0 K and without spin, in a neutral periodic cell, Sr₆Ba₂Ti₆Zr₂O₂₄. It has a cutoff of 600 eV, mostly the GW potentials, a correction for Pulay stress, and 8 k-points, moved a quarter of a step off Γ. The learned potential PET-MAD searched for distortions from 34 shaken starts, and PBEsol relaxed its lowest 2 minima and went on from the lowest. Each functional relaxed the atoms and the lattice itself, and went on downhill wherever a vibration at Γ was unstable, alone or with a strain, whose stiffness was taken from the learned potential. So only distortions with this cell's period were tried. Force constants are by central differences: along all 117 directions in PBEsol, and along the soft and polar ones (22 in r²SCAN+rVV10 and 22 in the LDA) in the others, with PBEsol's between the rest. Optical permittivities and Born charges are by perturbation theory, which VASP doesn't have for meta-GGAs. So each permittivity that is labelled r²SCAN+rVV10 has that functional's structure and forces, but PBEsol's optical part and Born charges on that structure. For fields of 1 MV/cm, the atoms are relaxed at fixed strain under the field's forces on their zero-field Born charges, with the symmetry that the field leaves. Gaps are on a finer mesh through Γ. A hybrid's is for the r²SCAN+rVV10 structure, as PBEsol's gap there plus the hybrid's change from it on a coarse mesh. The dielectric-dependent hybrid is PBE0 with its share of exact exchange set to 1 over PBEsol's mean optical permittivity there. In the LDA the force constants and the relaxations in a field have a real-space grid twice as fine as the structure's, since the force on Zr is sensitive to it.", "definitions": "Permittivities are relative and at fixed strain, for one domain with classical ions at 0 K, and have no part from moving walls, hopping defects or carriers. a, b and c are the conventional axes of the ideal perovskite structure, as this cell deforms them. Where it shears them, values along a, b and c are along the three perpendicular directions that lie nearest to them. A mean is a third of the trace. A numerical range is for every force constant being 0.1 eV/Å² stiffer or softer, and a permittivity is given as over a value where a direction that carries a dipole is too flat to resolve. The permittivity between two fields is the change in electric displacement over the change in field, each applied to the relaxed cell. An axis's soft mode is the lowest transverse vibration that gives at least a tenth of the ions' permittivity along it, or else the one that gives most. Where several give about a tenth, a slight change in the forces can change which that is. A negative frequency is an imaginary one. A polar distortion is one that allows a polarisation which the ions on their ideal sites wouldn't, and may be only a dopant's off-centring. Shifts are from the nearest ideal sites, less the anions' mean shift. Their polarisation has no part from the electrons, and includes that of the atoms that move around a dopant or vacancy, which isn't ferroelectricity. Space groups hold within 0.012 Å, and coordinations are Hoppe's effective ones. A cell's framework is the bonds of the cations on Ti's sites, up to 1.3 times each one's mean length. The cell counts as its phase while it keeps most of the ideal framework's bonds, gains few others, and keeps roughly its shape, so it may be tilted, distorted, or rebuilt around a dopant.", "known_errors": ["Against measurements, where the first method is judged by marks that were set beforehand. In these checks alone, a cell with any polar distortion counts as having a 1/ε of 0, since none of the measured crystals is ferroelectric.", "1/ε of titanates and KTaO₃ at room temperature, in r²SCAN+rVV10, PBEsol and the LDA: 5 values are off by a mean 46%, 61% and 32%, or with signs −43%, −61% and −12% (mark 20%). That misses. Scored again afterwards, with each polar cell's own permittivity: 5 values are off by a mean 36%, 42% and 32%, or with signs −33%, −41% and −12%.", "1/ε of rutile, titanates and BaZrO₃ under 50 K, in r²SCAN+rVV10, PBEsol and the LDA: 6 values are off by a mean 32%, 49% and 31%, or with signs −27%, −49% and −2.7% (mark 20%). That misses.", "1/ε between undoped oxides or their axes, in r²SCAN+rVV10, PBEsol and the LDA: 20 changes are off by 23%, 24% and 26% of their mean size (mark 50%); the sign is right in 20, 20 and 20 of 20 (mark 80%). That passes. Scored again afterwards, with each polar cell's own permittivity: 20 changes are off by 24%, 26% and 26% of their mean size; the sign is right in 20, 19 and 20 of 20.", "Whether a crystal, alloy or strained film is ferroelectric when cold, in r²SCAN+rVV10, PBEsol and the LDA: it's right in 17, 15 and 17 of 19 (mark 80%). That passes.", "SrTiO₃'s permittivity between ±1 MV/cm at room temperature, from a fit that is probably extrapolated, and which of two directions in rutile a field lowers more, in r²SCAN+rVV10, PBEsol and the LDA: 1 value is off by 39%, 54% and 17%, or with signs 39%, 54% and 17% (mark 30%); the sign is right in 1, 1 and 1 of 1 (mark 100%). That misses.", "Undoped oxides' soft modes at room temperature, in r²SCAN+rVV10, PBEsol and the LDA: 11 values are off by a mean 17%, 27% and 15%, or with signs −14%, −27% and −9% (mark 15%). That misses.", "Undoped oxides' lattice constants at room temperature, in r²SCAN+rVV10, PBEsol and the LDA: 12 values are off by a mean 0.2%, 0.3% and 1.2%, or with signs −0.2%, −0.3% and −1.2% (mark 0.5%). That passes.", "Undoped oxides' optical permittivity, which for the first method is PBEsol's on its structure, in r²SCAN+rVV10, PBEsol and the LDA: 7 values are off by a mean 15%, 16% and 15%, or with signs 15%, 16% and 15% (mark 10%). That misses.", "Undoped oxides' gaps, mostly optical ones, in HSE06, the dielectric-dependent hybrid, r²SCAN+rVV10, PBEsol and the LDA: 18 values are off by a mean 8%, 6%, 29%, 42% and 40%, or with signs −2.6%, 3.0%, −29%, −42% and −40% (mark 10%); 11 changes are off by 38%, 20%, 38%, 48% and 43% of their mean size (mark 50%); the sign is right in 10, 11, 10, 9 and 10 of 11 (mark 80%). That passes.", "No superlattice has a check against measurements.", "Undoped SrTiO₃ is slightly ferroelectric here in r²SCAN+rVV10 and PBEsol, but not in the LDA, so a change that undoes this can raise its permittivity. The real crystal isn't polar even when cold, because of its ions' quantum motion, which is left out here.", "A ferroelectric cell's permittivity is that of one frozen domain. So a dopant or strain that makes it more polar can lower it here, and yet raise it at room temperature, by bringing the Curie point nearer. No such permittivity has a check against measurements.", "A finer k-mesh moved a soft mode's force constant by up to 0.1 eV/Å² in rutile, anatase and SrTiO₃, which is about 3% of a permittivity of 100, and 30% of one of 1,000. Equivalent axes can differ by as much. Four cases were repeated whole on finer meshes, which moved their gaps by under 1%.", "In the first 63 repeats in Quantum ESPRESSO, with other potentials, PBEsol's 1/ε differed by a median 3%. Soft crystals differed more: KTaO₃'s permittivity was about 330 here and 2,500 there, and BaO's 109 and 75.", "The learned potential slightly favours polar forms. Of the first 135 cells that were searched again from another seed, two ended lower, by 1 and 4 meV per formula unit. "], "doubts": ["Some of these results are doubtful; see the notes after them."], "static_permittivity_normal_to_the_layers": {"r²SCAN+rVV10": 94.1, "PBEsol": 101, "LDA": 84.0}, "static_permittivity_along_a_b_c": {"r²SCAN+rVV10": [122, 122, 32.6], "PBEsol": [190, 190, 34.8], "LDA": [140, 140, 40.2]}, "mean_static_permittivity": {"r²SCAN+rVV10": 92.4, "PBEsol": 138, "LDA": 107}, "principal_static_permittivities": {"r²SCAN+rVV10": [32.6, 94.1, 151], "PBEsol": [34.8, 101, 280], "LDA": [40.2, 84.0, 196]}, "optical_permittivity_along_a_b_c": {"PBEsol on the r²SCAN+rVV10 structure": [5.74, 5.74, 5.24], "PBEsol": [5.74, 5.74, 5.23], "LDA": [5.82, 5.82, 5.4]}, "normal to the layers": {"static_permittivity's_numerical_range": {"r²SCAN+rVV10": [90.1, 98.5], "PBEsol": [96.3, 106], "LDA": [80.9, 87.3]}, "permittivity_between_fields_of_±1_MV_per_cm": {"r²SCAN+rVV10": 91.6, "PBEsol": 96.4, "LDA": 82.3}, "polarisation_gained_in_each_field_uC_per_cm2": {"r²SCAN+rVV10": [8.02, 8.02], "PBEsol": [8.45, 8.45], "LDA": [7.2, 7.2]}, "energy_stored_in_each_field_J_per_cm3": {"r²SCAN+rVV10": [3.95, 3.95], "PBEsol": [4.12, 4.12], "LDA": [3.55, 3.55]}}, "soft_mode_along_a_b_c_per_cm": {"r²SCAN+rVV10": [46, 46, 144], "PBEsol": [32, 32, 141], "LDA": [42, 42, 149]}, "its_share_of_the_ions'_permittivity": {"r²SCAN+rVV10": [0.18, 0.18, 0.38], "PBEsol": [0.45, 0.45, 0.33], "LDA": [0.33, 0.33, 0.28]}, "the_cell's_lowest_and_highest_optical_vibration_per_cm": {"PBEsol": [23, 828]}, "gap_eV": {"r²SCAN+rVV10": 2.59, "PBEsol": 2.2, "LDA": 2.21, "HSE06": 3.72, "dielectric-dependent hybrid": 3.81}, "dielectric-dependent_hybrid's_share_of_exact_exchange": 0.179, "space_group": {"r²SCAN+rVV10": "Pmc2_1, with a polar distortion", "PBEsol": "Pmc2_1, with a polar distortion", "LDA": "Pmc2_1, with a polar distortion"}, "a_b_c_A": {"r²SCAN+rVV10": [3.961, 3.961, 4.039], "PBEsol": [3.953, 3.953, 4.03], "LDA": [3.924, 3.924, 3.968]}, "angles_deg": {"r²SCAN+rVV10": [90.0, 90.0, 89.9], "PBEsol": [90.0, 90.0, 89.8], "LDA": [90.0, 90.0, 89.8]}, "volume_per_formula_unit_A3": {"r²SCAN+rVV10": 63.37, "PBEsol": 62.97, "LDA": 61.1}, "mean_polar_shift_of_Ti_along_a_b_c_A": {"r²SCAN+rVV10": [0.0, 0.0, 0.163], "PBEsol": [0.0, 0.0, 0.167], "LDA": [0.0, 0.0, 0.135]}, "polarisation_of_the_ions'_shifts_by_formal_charges_uC_per_cm2": {"r²SCAN+rVV10": 19.5, "PBEsol": 20.5, "LDA": 16.6}, "mean_angle_at_the_anions_that_join_octahedra_deg": {"r²SCAN+rVV10": 171.1, "PBEsol": 169.8, "LDA": 169.4}, "what_explains_them_in_r²SCAN+rVV10": {"by_element": {"Sr": {"mean_bond_A": 2.767, "shortest_bond_A": 2.577, "coordination": 11.1, "largest_shift_A": 0.18, "mean_PBEsol_born_charge_along_a_b_c_e": [2.54, 2.54, 2.6]}, "Ba": {"mean_bond_A": 2.845, "shortest_bond_A": 2.749, "coordination": 11.5, "largest_shift_A": 0.07, "mean_PBEsol_born_charge_along_a_b_c_e": [2.76, 2.76, 2.77]}, "Ti": {"mean_bond_A": 1.942, "shortest_bond_A": 1.823, "coordination": 5.5, "largest_shift_A": 0.21, "mean_PBEsol_born_charge_along_a_b_c_e": [6.72, 6.72, 5.57]}, "Zr": {"mean_bond_A": 2.068, "shortest_bond_A": 2.026, "coordination": 6.0, "largest_shift_A": 0.05, "mean_PBEsol_born_charge_along_a_b_c_e": [6.73, 6.73, 6.14]}, "O": {"largest_shift_A": 0.27, "mean_PBEsol_born_charge_along_a_b_c_e": [-3.1, -3.1, -2.78]}}, "framework's_bonds": {"ideal": 48, "lost": 0, "new": 0}, "valence_edge": {"over_the_mean_potential_at_the_oxygen_cores_eV": 122.16, "elements'_shares": {"O": 0.99}}, "conduction_edge": {"over_the_mean_potential_at_the_oxygen_cores_eV": 124.75, "elements'_shares": {"Ti": 0.87, "Zr": 0.07}}}, "changes": {"from": "perovskite SrTiO₃, stress-free", "1000 over the mean static permittivity": {"r²SCAN+rVV10": 9.3, "PBEsol": 4.1, "LDA": 7.9, "methods_agree_on_the_sign": "yes"}, "the gap, in eV": {"r²SCAN+rVV10": 0.21, "PBEsol": 0.08, "LDA": 0.23, "HSE06": 0.23, "dielectric-dependent hybrid": 0.39, "methods_agree_on_the_sign": "yes"}}, "r²SCAN+rVV10_structure": {"cell_A": [[3.957, -3.957, 0.0], [0.0, 0.0, 8.077], [-7.931, -7.931, 0.0]], "fractional_positions": {"Sr": "0.5000 0.0118 0.7538; 0.5000 0.5118 0.7462; 0.0000 0.0097 0.5108; 0.0000 0.5090 0.5105; 0.0000 0.0090 0.9895; 0.0000 0.5097 0.9892", "Ba": "0.5000 0.0020 0.2475; 0.5000 0.5020 0.2525", "Ti": "0.0000 0.2626 0.7507; 0.0000 0.7626 0.7493; 0.5000 0.2616 0.5068; 0.5000 0.7677 0.5083; 0.5000 0.2677 0.9917; 0.5000 0.7616 0.9932", "Zr": "0.0000 0.2501 0.2501; 0.0000 0.7501 0.2499", "O": "0.0000 0.9909 0.7408; 0.2476 0.2323 0.8721; 0.0000 0.4909 0.7592; 0.2478 0.7530 0.8716; 0.7524 0.2323 0.8721; 0.7522 0.7530 0.8716; 0.5000 0.9923 0.5245; 0.2478 0.2530 0.6284; 0.7522 0.2530 0.6284; 0.5000 0.4897 0.4996; 0.2476 0.7323 0.6279; 0.7524 0.7323 0.6279; 0.0000 0.9987 0.2262; 0.2565 0.2284 0.3843; 0.0000 0.4987 0.2738; 0.2565 0.7634 0.3843; 0.7435 0.2284 0.3843; 0.7435 0.7634 0.3843; 0.5000 0.9897 0.0004; 0.2565 0.2634 0.1157; 0.7435 0.2634 0.1157; 0.5000 0.4923 0.9755; 0.2565 0.7284 0.1157; 0.7435 0.7284 0.1157"}}, "notes_on_the_results": {"doubts": ["In r²SCAN+rVV10, PBEsol and the LDA the cell is polar, so its permittivity may be a frozen ferroelectric's, and far from that at room temperature.", "In PBEsol and the LDA a vibration is so flat that the space group, and the directions of any tilts or polarisation, aren't settled."]}, "run_times": ["a search with the learned potential PET-MAD, 3 runs (20 to 40 atoms): 70 to 363 s each on 16 vCPUs (AMD EPYC, Intel Xeon).", "PBEsol relaxation in VASP, 3 runs (40 atoms): 287 to 699 s each on 32 vCPUs (AMD EPYC).", "PBEsol forces on displaced atoms in VASP, 5 runs (40 atoms): 965 to 1,976 s each on 32 vCPUs (AMD EPYC, Intel Xeon).", "r²SCAN+rVV10 relaxation in VASP (40 atoms): 1,088 s on 32 vCPUs (AMD EPYC).", "PBEsol permittivity and Born charges by perturbation theory in VASP, 2 runs (40 atoms): 2,775 to 3,029 s each on 32 vCPUs (AMD EPYC, Intel Xeon).", "r²SCAN+rVV10 forces on displaced atoms in VASP, 5 runs (40 atoms): 751 to 1,650 s each on 32 vCPUs (AMD EPYC, Intel Xeon).", "LDA relaxation in VASP (40 atoms): 564 s on 32 vCPUs (AMD EPYC).", "LDA forces on displaced atoms in VASP, 4 runs (40 atoms): 215 to 2,083 s each on 32 vCPUs (AMD EPYC, Intel Xeon).", "r²SCAN+rVV10 relaxation under constant forces in VASP (40 atoms): 1,830 s on 32 vCPUs (AMD EPYC).", "r²SCAN+rVV10 levels on a fine mesh in VASP (40 atoms): 531 s on 32 vCPUs (AMD EPYC).", "PBEsol relaxation under constant forces in VASP (40 atoms): 289 s on 32 vCPUs (Intel Xeon).", "PBEsol levels on a fine mesh in VASP, 2 runs (40 atoms): 354 to 460 s each on 32 vCPUs (AMD EPYC, Intel Xeon).", "LDA permittivity and Born charges by perturbation theory in VASP (40 atoms): 1,634 s on 32 vCPUs (Intel Xeon).", "LDA relaxation under constant forces in VASP (40 atoms): 385 s on 32 vCPUs (Intel Xeon).", "LDA levels on a fine mesh in VASP (40 atoms): 299 s on 32 vCPUs (AMD EPYC).", "HSE06 single point in VASP, 3 runs (20 to 40 atoms): 317 to 863 s each on 32 vCPUs (AMD EPYC).", "dielectric-dependent hybrid single point in VASP (40 atoms): 619 s on 32 vCPUs (Intel Xeon).", "PBEsol relaxation in VASP, 6 runs (20 atoms): 125 to 1,376 s each on 16 vCPUs (AMD EPYC, Intel Xeon).", "PBEsol forces on displaced atoms in VASP, 3 runs (20 atoms): 1,087 to 1,289 s each on 16 vCPUs (AMD EPYC).", "r²SCAN+rVV10 relaxation in VASP, 4 runs (20 atoms): 293 to 1,271 s each on 16 vCPUs (AMD EPYC, Intel Xeon).", "PBEsol permittivity and Born charges by perturbation theory in VASP, 2 runs (20 atoms): 784 to 1,308 s each on 16 vCPUs (AMD EPYC).", "r²SCAN+rVV10 forces on displaced atoms in VASP, 5 runs (20 atoms): 593 to 1,099 s each on 16 vCPUs (AMD EPYC).", "LDA relaxation in VASP, 2 runs (20 atoms): 296 to 856 s each on 16 vCPUs (AMD EPYC).", "LDA forces on displaced atoms in VASP, 3 runs (20 atoms): 135 to 508 s each on 16 vCPUs (AMD EPYC).", "PBEsol levels on a fine mesh in VASP, 2 runs (20 atoms): 147 to 176 s each on 16 vCPUs (AMD EPYC, Intel Xeon)."]}